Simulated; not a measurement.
{"material": "amorphous SiO₂/largely crystalline HfO₂ with an oxide layer of 50% La and 50% Pm", "family": "dipole layers between amorphous silica and largely crystalline hafnia", "design": {"dopant": "La", "codopant": "Pm", "share": 50}, "added_cations_1e14_per_cm2": {"La": 3.63, "Pm": 3.63}, "method": "Learned potentials made this structure. NEP89 quenched the two films, and PET-MAD relaxed them, and then, with every mass set to 25 u, melted the middle of the stack at 5000 K, held it at 3200 K for 4.5 ps, cooled it to 1400 K in 9 ps and then to 100 K, and relaxed it. r²SCAN in our DFT code at 500 eV (PAW, Γ point, dipole correction) then relaxed it for up to 12 steps, towards 0.12 eV/Å. Atoms tagged 0 stayed where the potentials put them, and those tagged 2 moved as one body. The undoped stacks' and crystalline oxides' values were calculated beforehand in our DFT code, with the same PAW files. A threshold shift is the vacuum step of a blank, which is the same stack with a layer of HfO₂, less this stack's. The learned potential is poor for open 4f shells, so it melted La in place of Pm, and only the DFT relaxation tells the two apart. There Pm is trivalent, with its 4f electrons held in the core, so their levels are left out of the gap.", "check_against_measurements": "This method missed its check: for six elements, differences between mean shifts were 0.32 V off, where 0.25 was allowed and predicting no change gives 0.44. That supports a large change's direction, and not its size. The other quantities are unchecked. No measured shift was compared for Pm.", "limits": "There is no silicon channel, gate metal or fixed charge, and the layer was put at the interface by hand. The potentials have no explicit long-range electrostatics. PET-MAD's energies favour large dipoles more than r²SCAN's do, so it probably exaggerates differences between layers. The slab's free faces can set its gap. The melt's height is fixed by an assumed volume for each oxide, which the added thickness mostly repeats.", "note": "This is one small glass. Its step scatters from glass to glass by 0.6 to 1.2 V, depending on the layer, so only the mean of many is a prediction. A state's shares are as our DFT code divides it among the atoms, and another division would give other shares.", "caution": "Some of these results are doubtful; see the notes after them.", "zero_of_the_shifts": "The blank only adds HfO₂ to HfO₂, which should shift nothing, yet its vacuum step lies 0.26 ± 0.05 V from that of the stack with no layer, for an unknown cause. So the zero of these shifts is unsure by about that much, and those from the blank were mostly more negative than the measured ones.", "threshold_shift_of_all_cells_V": {"mean": -0.675, "standard_error": 0.064, "cells": 128, "mean_from_the_stack_with_no_layer": -0.411}, "r2SCAN": {"vacuum_step_hafnia_less_silica_eV": -1.072, "slab_gap_eV": 4.253, "highest_filled_state_shares": {"O": 0.95, "Si": 0.01, "Hf": 0.02, "La": 0.0, "Pm": 0.01}, "lowest_empty_state_shares": {"O": 0.45, "Si": 0.02, "Hf": 0.11, "La": 0.28, "Pm": 0.14}, "threshold_shift_V": -0.789, "largest_force_left_eV_per_angstrom": 0.111, "dopants": {"La": {"effective_coordination_number": 4.7, "oxygen_bond_angstrom": 2.372, "share_of_its_oxygens_on_Si": 0.44, "share_of_its_oxygens_on_Hf": 0.38}, "Pm": {"effective_coordination_number": 4.59, "oxygen_bond_angstrom": 2.321, "share_of_its_oxygens_on_Si": 0.29, "share_of_its_oxygens_on_Hf": 0.59}}, "Si_O_Si_bridges": 43, "oxygens_on_one_Si": 10, "O_O_bonds": 0}, "structure_from_the_learned_potentials": {"cell_angstrom": [10.5, 10.5, 29.0], "elements": "O O O O Si O Si O O O O O Si O O Si Si Si O Si Si O O O Si O Si O O Si O O O Si O O O O O Si Si O O Si O O O O O Si Si O O O O O O Si Si O Si O O O Si Si O O Si O O Si O Hf Hf O O O O O O O O O O O O Hf O O Hf Hf O O O Hf Hf O O Hf O Hf Hf O Hf Hf Hf Hf O O Hf O Hf O O O O O O O O O O Hf O O O O Hf Hf Hf Hf O O O O Hf O Hf O O Hf O O O La O O Pm O O O O La La O O O O Pm La Pm O Pm", "tags": "01001111001000010100011011110001001000001110110010001011111100011010110121211222221112211222122211121112112111222212111121112122211212222221211111111111111111111111", "positions_angstrom": [[7.958, 3.794, 7.434], [5.992, 8.46, 9.83], [5.118, 6.359, 5.134], [9.864, 5.05, 5.883], [2.916, 9.745, 9.327], [0.729, 2.813, 9.466], [2.898, 4.817, 10.945], [7.339, 8.755, 11.844], [9.252, 0.925, 7.585], [0.346, 1.408, 5.452], [6.519, 3.84, 12.272], [6.62, 9.999, 7.448], [1.799, 3.466, 8.396], [5.679, 4.941, 7.223], [5.818, 0.955, 5.275], [2.901, 7.888, 11.835], [1.825, 1.175, 6.13], [6.841, 7.545, 10.859], [1.164, 7.209, 6.341], [4.845, 2.131, 5.825], [5.746, 4.946, 5.59], [6.339, 3.68, 9.522], [9.664, 9.693, 12.059], [1.703, 10.051, 6.135], [0.963, 1.392, 10.211], [6.022, 6.495, 11.748], [10.43, 7.628, 14.668], [5.205, 1.82, 11.035], [5.318, 7.782, 7.463], [0.31, 5.913, 6.915], [3.46, 8.271, 5.789], [1.824, 4.36, 12.027], [8.858, 8.914, 8.614], [5.643, 9.071, 8.397], [3.341, 9.025, 10.743], [2.117, 8.838, 8.214], [7.311, 4.863, 5.125], [4.976, 3.59, 5.074], [1.847, 2.175, 7.418], [2.095, 8.552, 6.615], [9.259, 7.449, 9.184], [4.678, 5.269, 13.904], [8.058, 0.296, 10.174], [9.296, 1.217, 5.956], [0.124, 9.224, 14.774], [2.874, 4.159, 9.41], [4.357, 10.012, 8.715], [9.771, 6.56, 7.94], [7.967, 6.809, 9.947], [6.4, 3.652, 7.907], [5.002, 7.804, 5.863], [8.697, 2.614, 5.38], [10.319, 7.613, 10.415], [8.28, 0.032, 5.406], [0.032, 0.192, 9.626], [9.885, 7.23, 13.1], [3.8, 8.166, 13.153], [9.108, 10.498, 8.923], [8.139, 10.208, 11.723], [2.881, 6.483, 11.045], [6.719, 10.214, 5.81], [3.318, 1.574, 5.552], [5.481, 2.404, 7.336], [0.83, 1.576, 11.773], [10.369, 8.216, 11.915], [8.514, 4.124, 5.937], [2.403, 0.701, 9.788], [6.064, 8.851, 5.186], [5.615, 3.346, 10.945], [1.272, 6.684, 14.791], [1.253, 4.799, 7.647], [5.986, 5.323, 12.928], [6.341, 2.379, 22.103], [8.841, 9.463, 19.704], [7.806, 2.376, 23.495], [2.688, 4.21, 19.45], [10.266, 4.122, 20.214], [1.088, 5.879, 22.106], [1.089, 9.383, 22.103], [1.091, 2.382, 22.112], [9.064, 9.392, 21.905], [3.852, 7.633, 23.862], [5.114, 7.575, 20.242], [7.815, 7.625, 19.787], [4.552, 0.626, 16.468], [6.658, 4.124, 23.925], [3.815, 9.393, 21.906], [3.938, 2.463, 19.696], [6.524, 4.108, 16.277], [3.851, 4.131, 23.872], [5.228, 7.627, 22.396], [7.811, 5.876, 23.494], [7.853, 4.024, 19.543], [1.414, 7.632, 23.915], [9.067, 2.38, 21.913], [5.222, 0.629, 22.395], [6.248, 0.506, 17.764], [2.372, 8.415, 16.857], [9.23, 7.263, 15.673], [10.472, 0.632, 22.397], [7.656, 0.843, 19.36], [7.772, 5.912, 15.784], [3.823, 9.197, 19.88], [6.664, 7.627, 23.921], [6.375, 7.656, 18.265], [2.794, 10.488, 17.207], [7.811, 9.381, 23.492], [6.346, 4.306, 18.29], [7.497, 9.336, 17.887], [9.876, 2.246, 17.962], [2.561, 5.879, 23.492], [6.338, 9.378, 22.106], [2.559, 2.38, 23.5], [9.098, 4.131, 23.869], [2.596, 7.382, 19.661], [1.407, 0.629, 23.924], [5.128, 4.146, 20.247], [10.13, 9.306, 18.168], [2.748, 1.879, 18.218], [4.693, 0.597, 20.201], [9.098, 0.628, 23.87], [10.304, 7.708, 20.246], [5.0, 5.871, 18.226], [9.143, 5.912, 19.652], [6.655, 0.629, 23.921], [10.079, 0.599, 20.333], [3.849, 0.632, 23.868], [1.41, 4.133, 23.927], [10.476, 7.632, 22.393], [9.058, 2.314, 19.777], [1.064, 7.933, 18.449], [10.475, 4.128, 22.401], [0.15, 6.094, 18.246], [9.065, 5.882, 21.909], [9.103, 7.633, 23.862], [3.818, 5.877, 21.909], [2.56, 9.384, 23.49], [3.816, 2.384, 21.914], [5.223, 4.125, 22.4], [5.444, 2.463, 18.267], [6.339, 5.875, 22.11], [3.802, 5.802, 19.851], [2.164, 9.833, 19.047], [4.935, 9.256, 18.191], [1.429, 8.514, 12.237], [1.25, 0.475, 13.654], [7.249, 5.612, 13.887], [2.302, 3.979, 15.725], [3.798, 7.018, 15.282], [3.721, 1.286, 13.757], [9.934, 1.828, 14.476], [7.353, 1.178, 16.256], [6.106, 7.223, 16.221], [4.182, 2.744, 15.473], [9.602, 0.308, 16.439], [9.238, 4.463, 15.327], [1.504, 0.782, 16.032], [4.423, 4.398, 11.289], [7.39, 0.67, 12.754], [7.914, 2.742, 14.451], [4.975, 0.11, 12.344], [0.753, 4.448, 14.044], [7.735, 5.954, 17.933], [1.057, 3.761, 17.825]]}, "structure_after_r2SCAN": {"cell_angstrom": [10.5, 10.5, 29.0], "elements": "O O O O Si O Si O O O O O Si O O Si Si Si O Si Si O O O Si O Si O O Si O O O Si O O O O O Si Si O O Si O O O O O Si Si O O O O O O Si Si O Si O O O Si Si O O Si O O Si O Hf Hf O O O O O O O O O O O O Hf O O Hf Hf O O O Hf Hf O O Hf O Hf Hf O Hf Hf Hf Hf O O Hf O Hf O O O O O O O O O O Hf O O O O Hf Hf Hf Hf O O O O Hf O Hf O O Hf O O O La O O Pm O O O O La La O O O O Pm La Pm O Pm", "tags": "01001111001000010100011011110001001000001110110010001011111100011010110121211222221112211222122211121112112111222212111121112122211212222221211111111111111111111111", "positions_angstrom": [[7.958, 3.794, 7.434], [6.012, 8.468, 9.84], [5.118, 6.359, 5.134], [9.864, 5.05, 5.883], [2.926, 9.718, 9.34], [0.786, 2.811, 9.505], [3.048, 4.65, 10.828], [7.471, 8.547, 11.777], [9.252, 0.925, 7.585], [0.346, 1.408, 5.452], [6.705, 3.678, 12.171], [6.62, 9.999, 7.448], [1.799, 3.466, 8.396], [5.679, 4.941, 7.223], [5.818, 0.955, 5.275], [3.067, 7.669, 11.713], [1.825, 1.175, 6.13], [6.859, 7.414, 10.762], [1.164, 7.209, 6.341], [4.845, 2.131, 5.825], [5.746, 4.946, 5.59], [6.411, 3.637, 9.5], [9.832, 9.442, 12.029], [1.703, 10.051, 6.135], [1.001, 1.392, 10.267], [6.018, 6.295, 11.531], [10.747, 7.089, 14.458], [5.512, 1.583, 10.923], [5.318, 7.782, 7.463], [0.31, 5.913, 6.915], [3.46, 8.271, 5.789], [1.881, 4.25, 11.806], [8.858, 8.914, 8.614], [5.643, 9.071, 8.397], [3.4, 8.894, 10.673], [2.117, 8.838, 8.214], [7.311, 4.863, 5.125], [4.976, 3.59, 5.074], [1.847, 2.175, 7.418], [2.095, 8.552, 6.615], [9.252, 7.435, 9.147], [4.899, 5.021, 13.744], [8.178, 0.211, 10.231], [9.296, 1.217, 5.956], [0.492, 8.68, 14.581], [3.01, 4.08, 9.267], [4.357, 10.012, 8.715], [9.771, 6.56, 7.94], [7.948, 6.732, 9.794], [6.4, 3.652, 7.907], [5.002, 7.804, 5.863], [8.697, 2.614, 5.38], [10.362, 7.493, 10.314], [8.28, 0.032, 5.406], [0.108, 0.206, 9.581], [10.041, 6.863, 12.935], [4.005, 7.967, 12.999], [9.168, 10.487, 8.924], [8.319, 9.978, 11.705], [3.151, 6.304, 10.885], [6.719, 10.214, 5.81], [3.318, 1.574, 5.552], [5.481, 2.404, 7.336], [0.8, 1.558, 11.829], [10.497, 7.939, 11.85], [8.514, 4.124, 5.937], [2.446, 0.649, 9.914], [6.064, 8.851, 5.186], [5.764, 3.142, 10.906], [1.543, 6.102, 14.479], [1.253, 4.799, 7.647], [6.184, 5.162, 12.762], [6.88, 1.645, 21.751], [9.309, 8.768, 19.385], [8.345, 1.642, 23.144], [3.191, 3.475, 19.206], [10.783, 3.394, 19.876], [1.627, 5.145, 21.754], [1.628, 8.649, 21.751], [1.63, 1.648, 21.761], [9.603, 8.658, 21.554], [4.391, 6.899, 23.51], [5.615, 6.854, 19.896], [8.336, 6.902, 19.483], [4.96, -0.106, 16.13], [7.198, 3.39, 23.573], [4.354, 8.659, 21.555], [4.465, 1.766, 19.365], [6.98, 3.498, 15.882], [4.39, 3.397, 23.521], [5.767, 6.893, 22.045], [8.35, 5.142, 23.143], [8.368, 3.341, 19.161], [1.953, 6.898, 23.563], [9.606, 1.646, 21.562], [5.761, -0.105, 22.043], [6.642, -0.193, 17.47], [2.791, 7.758, 16.545], [9.608, 6.716, 15.538], [11.012, -0.102, 22.046], [8.144, 0.166, 19.032], [8.124, 5.404, 15.396], [4.269, 8.465, 19.534], [7.203, 6.893, 23.569], [6.823, 6.974, 17.997], [3.208, 9.818, 16.92], [8.35, 8.646, 23.14], [6.85, 3.635, 17.91], [7.919, 8.663, 17.643], [10.379, 1.582, 17.663], [3.1, 5.145, 23.14], [6.877, 8.644, 21.755], [3.098, 1.646, 23.148], [9.637, 3.397, 23.517], [3.106, 6.649, 19.249], [1.946, -0.105, 23.572], [5.665, 3.426, 19.898], [10.578, 8.559, 17.869], [3.255, 1.247, 17.862], [5.213, -0.123, 19.809], [9.637, -0.106, 23.518], [10.839, 6.946, 19.908], [5.461, 5.128, 17.884], [9.627, 5.191, 19.297], [7.194, -0.105, 23.569], [10.577, -0.119, 19.989], [4.388, -0.102, 23.517], [1.949, 3.399, 23.575], [11.015, 6.898, 22.041], [9.539, 1.604, 19.449], [1.503, 7.19, 18.113], [11.014, 3.394, 22.049], [0.638, 5.327, 17.895], [9.604, 5.148, 21.557], [9.642, 6.899, 23.51], [4.357, 5.143, 21.557], [3.099, 8.65, 23.138], [4.355, 1.65, 21.563], [5.762, 3.391, 22.048], [5.909, 1.793, 17.883], [6.878, 5.141, 21.758], [4.3, 5.077, 19.513], [2.606, 9.14, 18.766], [5.341, 8.542, 17.855], [1.573, 8.197, 12.117], [1.513, 0.058, 13.445], [7.421, 5.724, 13.59], [2.499, 3.288, 15.553], [4.287, 6.759, 15.01], [3.891, 0.929, 13.542], [10.247, 1.22, 14.445], [7.737, 0.535, 16.01], [6.449, 6.685, 15.989], [4.421, 2.152, 15.386], [9.968, -0.351, 16.218], [9.434, 4.028, 14.611], [1.946, 0.128, 15.757], [4.473, 4.042, 11.262], [7.581, 0.405, 12.775], [8.247, 2.097, 14.318], [5.188, -0.187, 12.136], [1.072, 3.927, 13.837], [8.162, 5.299, 17.58], [1.548, 3.05, 17.666]]}, "notes_on_the_results": {"known_limit": "Where our DFT code holds a lanthanide's 4f shell in the core, it uses pslibrary's PAW files with an added f projector. That projector was set by agreement with VASP, so a repeat in VASP isn't wholly independent. "}, "run_times": ["melt and quench of 2 cells with the learned potential PET-MAD, 64 runs (164 atoms): 2,078 to 4,706 s each on 4 vCPUs (AMD EPYC, Intel Xeon).", "r²SCAN relaxation in our DFT code, 128 runs (164 atoms): 149 to 1,070 s each on 16 vCPUs (AMD EPYC, Intel Xeon).", "HSE06 single point in our DFT code, 4 runs (164 atoms): 526 to 915 s each on 16 vCPUs (AMD EPYC, Intel Xeon)."]}